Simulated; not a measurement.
{"formula": "LiMgMoF6", "space_group": "P-31c", "property": "relaxed structure and formation energy", "method": {"name": "r²SCAN+U (U = 2.7 eV on Mo)", "program": "dft", "known_error": "On oxides and halides with a U in our tests, it missed measured formation enthalpies by 0.03 eV per atom and volumes by 1% on average. Its competing phases and elements may have used any of our builds. Put on one zero, their energies agreed within 0.13 meV per atom in nine of ten, but about one magnetic run in fifty ended in another state."}, "notes": ["A learned potential took the relaxation's first steps, and DFT finished it. No distortion of lower symmetry was looked for, except any that an order of spins or orbitals brings, so the crystal may be unstable against one.", "The hull is built from a list of measured and predicted phases of these elements, in the same method. Most of those were relaxed by a learned potential and then loosely by DFT, which in a few left the potential's cell as it was.", "The energies of the metals with a U, and of O₂, F₂ and Cl₂, each have a shift that is fitted to measured formation enthalpies.", "In our tests on fluorides of Cr and Co, the method favoured the metal's higher valence by about 0.2 eV per metal atom, which bears on the energy above the hull.", "The formation energy is relative to bcc Li, hcp Mg, Mo's fitted energy and F₂'s fitted energy.", "Its gap is called direct or indirect in the zone of the magnetic cell, which is twice as large as the crystal's primitive cell and folds its bands.", "The gap in r²SCAN+U may be too narrow, but a U on Mo or W can also open a gap in a crystal that is really a metal.", "r²SCAN+U can choose the wrong magnetic order, or give one to a crystal that really has none."], "caution": "Some of these results are doubtful; see the notes after them.", "values": {"formation_energy_eV_per_atom": -3.227, "energy_above_hull_meV_per_atom": 20, "band_gap_eV": 5.15, "gap_is_direct": false, "least_direct_gap_eV": 5.18, "density_g_per_cm3": 3.99, "volume_Å3_per_atom": 11.14, "magnetic_order": "antiferromagnetic", "kind_of_order_is_decided_in_this_method": false, "net_moment_μB_per_formula_unit": 0.0, "dimensions_of_bonding": 3, "is_polar": false, "nearest_neighbours_Å": {"Li–F": 2.01, "Mg–F": 2.01, "Mo–F": 2.07}, "neighbours": {"Li": "6 F at 2.01 Å [LiF₆ octahedron, angles 85 to 93°]", "Mg": "6 F at 2.01 Å [MgF₆ octahedron]", "Mo": "6 F at 2.07 Å [MoF₆ octahedron, angles 85 to 95°]", "F": "1 Mg at 2.01 Å, 1 Li at 2.01 Å and 1 Mo at 2.07 Å"}, "shortest_distances_of_other_pairs_Å": {"Li–Mo": 2.95, "Li–Mg": 3.69, "Mg–Mo": 3.69}, "lowest_mixture_of_other_formulas": [{"formula": "MoF3", "space_group": "R-3c", "share_of_atoms": 0.444, "formation_energy_eV_per_atom": -2.795, "structure_is_from": "the Materials Project"}, {"formula": "MgF2", "space_group": "P4_2/mnm", "share_of_atoms": 0.333, "formation_energy_eV_per_atom": -3.849, "structure_is_from": "the Materials Project"}, {"formula": "LiF", "space_group": "Fm-3m", "share_of_atoms": 0.222, "formation_energy_eV_per_atom": -3.182, "structure_is_from": "the Materials Project"}], "energy_above_that_mixture_meV_per_atom": 5}, "structure": {"cell": {"a": 5.101, "c": 8.901}, "sites": [["Li", "2c", "1/3", "2/3", 0.25], ["Mg", "2b", 0, 0, 0], ["Mo", "2d", "2/3", "1/3", 0.25], ["F", "12i", 0.0086, 0.3298, 0.127]], "relaxed_in": "r²SCAN+U (U = 2.7 eV on Mo)", "before_relaxation": {"source": "a calculated one from the Alexandria database", "space_group": "P-31c", "cell": {"a": 5.201, "c": 9.08}, "sites": [["Li", "2c", "1/3", "2/3", 0.25], ["Mg", "2b", 0, 0, 0], ["Mo", "2d", "2/3", "1/3", 0.25], ["F", "12i", 0.0066, 0.3279, 0.1266]]}}, "notes_on_the_results": {"notes": ["The lowest orders that were compared lie within 1 meV per magnetic atom of each other, so in this method the crystal would order only below about 10 K, if at all, unless other pairs of spins couple more strongly.", "Through its 6 F, Li shares edges with 3 Mo, and corners with 6 Mg. Through its 6 F, Mg shares corners with 6 Li and 6 Mo. Through its 6 F, Mo shares edges with 3 Li, and corners with 6 Mg.", "The crystal lies 20 meV per atom above another structure of this formula, one from our own calculations in space group P4_2nm. That structure has a formation energy of −3.246 eV per atom and 11.6 Å³ per atom, and is listed with 18 atoms in its primitive cell. On its own mesh of k-points, that structure's gap is 4.9 eV in r²SCAN+U (a full calculation may find another magnetic order, and a gap that differs by about 1 eV).", "The magnetic order is undecided, since the lowest states are too close to rank with confidence.", "The gap depends on the order: in r²SCAN+U and on the same k-points, another state, with a net moment of 3.0 μB per formula unit, has a gap that is 0.09 eV narrower.", "Occupations of the d shells' natural orbitals, out of 1 for each spin, with U = 2.7 eV on Mo: Mo, majority 0.99 × 3, 0.23 × 2 and minority 0.20 × 2, 0.09 × 2, 0.08."]}, "run_times": {"relaxation_and_ground_state": ["The learned potential PET-MAD, first guess at the structure, which DFT may not use (18 atoms): 11 s on 4 vCPUs (AMD EPYC).", "r²SCAN+U single point, 5 runs (18 atoms, spin-polarised): from 14 s (96 k-points, light settings) to 17 s (48 k-points, light settings) on 4 vCPUs (Intel Xeon), summing to 78 s.", "r²SCAN+U single point, 6 runs (spin-polarised): from 9 s (36 atoms, 50 k-points, light settings) to 54 s (36 atoms, 160 k-points) on 16 vCPUs (Intel Xeon), summing to 1.9 min.", "r²SCAN+U relaxation (18 atoms, 48 k-points, spin-polarised, 6 steps): 13 s on 16 vCPUs (Intel Xeon).", "r²SCAN+U single point (18 atoms, 48 k-points, light settings): 11 s on 4 vCPUs (Intel Xeon).", "r²SCAN+U single point with band energies, 2 runs (36 atoms, 160 k-points, spin-polarised): 57 s (bands at 10 k-points) and 74 s (bands at 46 k-points) on 16 vCPUs (Intel Xeon).", "Together these used 76 vCPU-minutes."]}}